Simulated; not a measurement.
{"formula": "C10H12O3", "space_group": "P-1", "property": "effective masses", "method": {"name": "r²SCAN+rVV10 without spin–orbit coupling or phonons, as the bare bands' conductivity masses, averaged over each edge's carriers at 300 K", "program": "The DFT code and BoltzTraP2 26.3.1"}, "notes": ["A carrier's mass is the harmonic mean over directions.", "The distance to the next band is the least at one k-point, among the states within 0.1 eV of the edge.", "Values are capped at 50 mₑ. A heavier mass is only rough, and the interpolation's noise can make it far too light.", "Coordinates of k are in the reciprocal axes of the conventional cell.", "The remaining notes are on the crystal's structure and ground state.", "In a crystal of molecules, the gap in r²SCAN+rVV10 was typically 35 to 45% narrower than by G₀W₀ in our tests."], "values": {"electron_mass_mₑ": 4.4, "electron_masses_by_direction_mₑ": {"at 6° from b": 2.9, "at 33° from [10−1]": 5.6, "at 17° from [101]": 6.5}, "electron_density_of_states_mass_mₑ": 5.4, "effective_density_of_conduction_states_at_300_K_per_cm3": 3.1e+20, "conduction_bottom_at": "near k = (0.21, 0.02, −0.16)", "distance_to_the_next_conduction_band_eV": 0.07, "hole_mass_mₑ": 6.9, "hole_masses_by_direction_mₑ": {"at 3° from a": 3.0, "at 9° from [011]": 11, "at 20° from [01−1]": "over 50"}, "hole_density_of_states_mass_mₑ": 7.3, "effective_density_of_valence_states_at_300_K_per_cm3": 4.9e+20, "valence_top_at": "zone-boundary point k = (0.5, 0, 0.5)", "distance_to_the_next_valence_band_eV": 0.09}, "structure": {"cell": {"a": 5.005, "b": 7.94, "c": 11.61, "alpha": 76.07, "beta": 82.2, "gamma": 78.56}, "sites": [["C", "2i", 0.0162, 0.2338, 0.2176], ["C", "2i", 0.0069, 0.0665, 0.6528], ["C", "2i", 0.0772, 0.5856, 0.813], ["C", "2i", 0.1178, 0.874, 0.6875], ["C", "2i", 0.2931, 0.4594, 0.4109], ["C", "2i", 0.3114, 0.5111, 0.7503], ["C", "2i", 0.3354, 0.8682, 0.9559], ["C", "2i", 0.3502, 0.7952, 0.628], ["C", "2i", 0.4082, 0.2498, 0.0792], ["C", "2i", 0.4532, 0.6149, 0.6575], ["H", "2i", 0.0449, 0.1361, 0.718], ["H", "2i", 0.032, 0.4983, 0.1166], ["H", "2i", 0.0017, 0.8629, 0.0582], ["H", "2i", 0.2149, 0.9113, 0.3502], ["H", "2i", 0.1, 0.1253, 0.5657], ["H", "2i", 0.1133, 0.4156, 0.3919], ["H", "2i", 0.3082, 0.4165, 0.5069], ["H", "2i", 0.3098, 0.3206, -0.0017], ["H", "2i", 0.2555, 0.6029, 0.3886], ["H", "2i", 0.3828, 0.3698, 0.7743], ["H", "2i", 0.4547, 0.8775, 0.5541], ["H", "2i", 0.4685, 0.3473, 0.119], ["O", "2i", 0.1781, 0.7817, 0.0392], ["O", "2i", 0.2382, 0.1467, 0.1605], ["O", "2i", 0.2811, 0.0257, 0.9105]], "relaxed_in": "r²SCAN+rVV10", "starting_structure": "a measured one from the Crystallography Open Database"}, "ground_state": {"method": "r²SCAN+rVV10", "program": "dft", "energy_above_hull_meV_per_atom": 156, "magnetic_order": "none"}, "notes_on_the_results": {"notes": ["Holes, whose edge lies at the zone-boundary point k = (0.5, 0, 0.5): 2.97 mₑ at 3° from a, 10.6 at 9° from [011] and 220 at 20° from [01−1], with a harmonic mean of 6.90. Their density-of-states mass, with all bands and valleys, is 7.28 mₑ. At the edge's own wavevector, the next band lies 0.15 eV lower. Among the states within 0.1 eV of the edge, that vertical distance falls to about 0.09 eV.", "The remaining notes are on the crystal's structure and ground state.", "Its volume ends 5% smaller than in the measured structure from which it began. The calculation leaves out thermal and zero-point expansion."], "on_the_method": {"known_error": "We have no test on crystals of molecules or on bands as narrow as its electrons' and holes', whose masses depend strongly on the functional, and whose real carriers often hop as small polarons."}}, "run_times": {"this_property": ["r²SCAN+rVV10 single point with band energies, 6 runs (50 atoms, 24 k-points): from 10 s (bands at 2 k-points) to 53 s (bands at 320 k-points) on 16 vCPUs (Intel Xeon), summing to 3.0 min.", "BoltzTraP2, band interpolation and Boltzmann transport (50 atoms, 5 bands, 372 irreducible k-points): 4 s on 4 vCPUs (Intel Xeon).", "Together these used 49 vCPU-minutes."]}}